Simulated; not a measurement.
{"formula": "NbRuRhAu", "space_group": "Pmmm", "property": "optical response and colour of a metal", "method": {"name": "r²SCAN", "program": "dft", "known_error": "In our tests on 21 metals, its reflectance near 633 nm missed the measured one by 4 percentage points in the median, but by 19 to 28 in copper, TiN and AuAl₂, and in an earlier test by 38 in VN."}, "notes": ["The spectrum is that of independent particles, without local fields or spin–orbit coupling. The free electrons' damping isn't calculated, but taken as 0.1 eV. The transitions between bands are smeared by 0.1 eV, and their lifetimes, which would smooth peaks and dips, are left out.", "A reflectance is a flat surface's at normal incidence, and the colour is that of its mirror reflection in daylight. They and ε are means over polarisations. The film is free-standing and has that mean ε, and the sunlight is AM1.5G. The sphere is far smaller than the wavelength, and a value for a range is a mean over photon energy.", "r²SCAN puts the filled d bands of Au too high, so any transitions from them begin too low, in a true metal by some tenths of an eV. These are the figures of the magnetic order that is given, and can change much with that order. The plasma energy and colour can be far off if the moments are false.", "The lowest plasmon is taken as the first energy at which ε₁ rises through zero with an ε₂ under 2, or under 5 if that zero is sharp. The strongest peak of energy loss can lie far higher. Over 8 eV ε₁ often grazes zero, so the plasmon can be many eV wide, and another zero could have counted. Its energy hasn't been tested against measurement."], "caution": "The crystal's structure or ground state is in some doubt; see the notes after the results.", "values": {"unscreened_plasma_energy_of_free_electrons_eV": 4.5, "least_unscreened_plasma_energy_over_polarisations_eV": 3.89, "polarisation_of_plasmon_and_onset": "along c", "lowest_plasmon_eV": 12.98, "interband_onset_eV": null, "reflectance_percent": {"450 nm": 65, "550 nm": 64, "633 nm": 65, "650 nm": 65}, "permittivity_at_633_nm": {"ε1": 1.1, "ε2": 44}, "interband_ε2": {"0.5 eV": 36, "0.75 eV": 36, "1 eV": 37, "1.25 eV": 45, "1.5 eV": 56, "2 eV": 43, "3 eV": 30, "5 eV": 7.1}, "colour_CIELAB": {"L*": 84, "a*": 0, "b*": 0, "C*": 0}, "sunlight_absorbed_by_an_opaque_piece_percent": 35, "daylight_through_a_10_nm_film_percent": 9, "width_of_hyperbolic_range_eV": 0.0, "absorption_of_a_small_sphere_in_water_um2_per_um3": {"400 to 700 nm": 7.2, "700 to 1350 nm": 2.4}, "mean_interband_ε2_from_800_to_2500_nm": 42}, "structure": {"cell": {"a": 3.74, "b": 3.992, "c": 4.083}, "sites": [["Nb", "1a", 0, 0, 0], ["Ru", "1f", 0.5, 0.5, 0], ["Rh", "1d", 0.5, 0, 0.5], ["Au", "1g", 0, 0.5, 0.5]], "relaxed_in": "r²SCAN", "starting_structure": "a calculated one from the Alexandria database"}, "ground_state": {"method": "r²SCAN", "program": "dft", "energy_above_hull_meV_per_atom": 67, "magnetic_order": "ferromagnetic"}, "notes_on_the_results": {"notes": ["The free electrons' plasma energy is 4.50 eV (3.9 along a, 4.2 along b and 5.3 along c). The plasmon is given for light polarised along c, where the crystal conducts best. That polarisation's ε₁ first rises through zero at 0.93 eV, but with an ε₂ of 35 that is too damped to count as a plasmon. The lowest zero that is sharp, or has little loss, is the plasmon at 12.98 eV.", "Up to 8 eV, the mean ε₂ of the transitions between bands has a local peak of 56 at 1.5 eV. For light polarised along c, the ε₂ of the transitions between bands is already over 1 at 0.3 eV, the lowest energy that is looked at, so no onset is given. A clear window, in which it stays under 1 just above the plasmon, is looked for only where the plasmon lies under 5 eV.", "At 633 nm, by axis, ε is 1.9 + 48i along a, −3.3 + 52i along b and 4.7 + 34i along c. Depending on the polarisation, it reflects 66% along a, 69% along b and 60% along c, a contrast of 9 points.", "The absorption of a small sphere of it in water has no strong, clear peak between 0.5 and 5 eV, but rises to 55 μm² per μm³ by 5 eV. The sphere's plasmon needs ε₁ near −3.5 and a small ε₂.", "From 2.40 eV to 2.89 eV, ε₁ is negative for one polarisation and positive for another, and that is the widest of several such stretches. But to count as hyperbolic it has to be larger in size than ε₂ in both, and no such range is 0.05 eV wide. Within that stretch it comes nearest at 2.64 eV, where ε is −9.3 + 41i along a, −8.9 + 34i along b and 1.5 + 29i along c.", "The remaining notes are on the crystal's structure and ground state.", "DFT often gives a metal weak moments that the real one lacks, so this one's may not be real.", "Spin–orbit coupling takes the ground state's largest spin moment from 0.23 to 0.16 μB."]}, "run_times": {"this_property": ["r²SCAN single point with independent-particle optics (4 atoms, 3,432 k-points, 1,716-point k-mesh for the optics, 69 bands, k·p interpolation between the k-points, spin-polarised): 30 s on 16 vCPUs (AMD EPYC)."]}}